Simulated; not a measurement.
{"formula": "LiGeVO5", "space_group": "P2_1/m", "property": "relaxed structure and formation energy", "method": {"name": "r²SCAN", "program": "dft", "known_error": "On oxides and halides in our tests, it missed measured formation enthalpies by 0.07 eV per atom and volumes by 1% on average. Its competing phases and elements may have used any of our builds. Put on one zero, their energies agreed within 0.13 meV per atom in nine of ten, but about one magnetic run in fifty ended in another state."}, "notes": ["A learned potential took the relaxation's first steps, and DFT finished it. No distortion of lower symmetry was looked for, except any that an order of spins or orbitals brings, so the crystal may be unstable against one.", "The hull is built from a list of measured and predicted phases of these elements, in the same method. Most of those were relaxed by a learned potential and then loosely by DFT, which in a few left the potential's cell as it was.", "In our tests the cohesive energies of 22 transition metals missed by 0.4 eV per atom on average, and a compound carries its elements' errors in proportion.", "A label such as O1 counts that element's sites, in the structure's order.", "The formation energy is relative to bcc Li, diamond Ge, bcc V and O₂ molecules.", "The relaxed crystal is itself among the listed phases, one from the Materials Project.", "In a chromate or an alkali metal's vanadate, the gap in r²SCAN can be too wide, as four were by 15 to 23% in our tests."], "values": {"formation_energy_eV_per_atom": -2.21, "energy_above_hull_meV_per_atom": 53, "cohesive_energy_eV_per_atom": 5.25, "band_gap_eV": 2.54, "gap_is_direct": false, "least_direct_gap_eV": 2.8, "density_g_per_cm3": 3.63, "volume_Å3_per_atom": 12.03, "magnetic_order": "none", "dimensions_of_bonding": 3, "is_polar": false, "nearest_neighbours_Å": {"V–O": 1.6, "Ge–O": 1.74, "Li–O": 2.0}, "neighbours": {"Li": "6 O (2 at 2.00, 2 at 2.03 and 2 at 2.32 Å) [LiO₆ octahedron, uneven bonds, angles 77 to 103°]", "Ge": "4 O (1 at 1.74, 1 at 1.75 and 2 at 1.76 Å) [GeO₄ tetrahedron]", "V": "5 O at 1.60 to 2.06 Å [VO₅ square pyramid]", "O1": "1 V at 1.60 Å and 2 Li at 2.32 Å", "O2": "1 Ge at 1.75 Å and 1 V at 1.77 Å (Ge–O–V 149°)", "O3": "1 Ge at 1.74 Å, 2 Li at 2.00 Å and 1 V at 2.06 Å", "O4": "1 Ge at 1.76 Å, 1 V at 1.85 Å and 1 Li at 2.03 Å"}, "shortest_distances_of_other_pairs_Å": {"Li–V": 2.99, "Li–Li": 3.15, "Ge–V": 3.18, "Li–Ge": 3.24}, "lowest_mixture_of_other_formulas": [{"formula": "LiVO3", "space_group": "C2/c", "share_of_atoms": 0.625, "formation_energy_eV_per_atom": -2.531, "structure_is_from": "the Materials Project"}, {"formula": "GeO2", "space_group": "P4_2/mnm", "share_of_atoms": 0.375, "formation_energy_eV_per_atom": -1.818, "structure_is_from": "the Materials Project"}], "energy_above_that_mixture_meV_per_atom": 53}, "structure": {"cell": {"a": 4.693, "b": 6.304, "c": 6.529, "beta": 94.64}, "sites": [["Li", "2a", 0, 0, 0], ["Ge", "2e", 0.4777, 0.25, 0.7522], ["V", "2e", 0.6113, 0.25, 0.2491], ["O", "2e", 0.2736, 0.25, 0.1876], ["O", "2e", 0.6423, 0.25, 0.5216], ["O", "2e", 0.7412, 0.25, 0.955], ["O", "4f", 0.2577, 0.0257, 0.7659]], "relaxed_in": "r²SCAN", "before_relaxation": {"source": "a calculated one from the Alexandria database", "space_group": "P2_1/m", "cell": {"a": 4.81, "b": 6.424, "c": 6.593, "beta": 94.45}, "sites": [["Li", "2a", 0, 0, 0], ["Ge", "2e", 0.4797, 0.25, 0.7516], ["V", "2e", 0.6094, 0.25, 0.2469], ["O", "2e", 0.2716, 0.25, 0.1881], ["O", "2e", 0.6455, 0.25, 0.5223], ["O", "2e", 0.7399, 0.25, 0.9554], ["O", "4f", 0.2639, 0.027, 0.767]]}}, "notes_on_the_results": {"notes": ["Through its 6 O, Li shares edges with 2 Li and 2 V, and corners with 4 Ge and 2 V. Through its 4 O, Ge shares corners with 4 Li and 4 V. Through its 5 O, V shares edges with 2 Li, and corners with 2 Li and 4 Ge.", "Learned potentials relaxed some other structures of this formula and put them higher, and DFT didn't calculate them, so one may still be lower. The nearest is in space group Cmme, and is estimated to lie about 20 meV per atom higher.", "No moments survive from a start with parallel spins.", "The band gap is indirect, from Γ to a point near k = (0.02, 0.43, 0.44). The least direct gap lies at Γ. Here k is in the reciprocal axes of the conventional cell."]}, "run_times": {"relaxation_and_ground_state": ["The learned potential PET-OMat, first guess at the structure, which DFT may not use (16 atoms): 9 s on 4 vCPUs (AMD EPYC).", "r²SCAN single point (16 atoms, 48 k-points, spin-polarised): 22 s on 4 vCPUs (Intel Xeon).", "r²SCAN single point (16 atoms, 200 k-points): 5 s on 16 vCPUs (AMD EPYC).", "r²SCAN relaxation (16 atoms, 48 k-points, 8 steps): 11 s on 16 vCPUs (Intel Xeon).", "r²SCAN single point with band energies (16 atoms, 48 k-points, bands at 121 k-points): 7 s on 16 vCPUs (Intel Xeon).", "r²SCAN single point with band energies, 2 runs (16 atoms, 48 k-points): 12 s (bands at 20 k-points) and 13 s (bands at 15 k-points) on 4 vCPUs (Intel Xeon).", "Together these used 9.9 vCPU-minutes."]}}